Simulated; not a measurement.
{"formula": "RbPbAsCl6", "space_group": "P312", "property": "Bader charges", "method": {"name": "r²SCAN+rVV10, with Bader's analysis of the density", "program": "our DFT code", "known_error": "In our tests on over 100 crystals, our DFT code's and VASP's mean charges of an element differed by 0.01 e in the median, and by about 0.3 e at most, in perchlorates, where our DFT code's match a calculation with all the electrons."}, "notes": ["A Bader charge is not an oxidation state: in a salt it's usually smaller, and in an alloy it also counts how the atoms share the space.", "Our own script averages the atoms' charges, and gives any maximum of the density on a bond between two like atoms of a non-metal or metalloid to those atoms.", "The values leave out spin–orbit coupling.", "The remaining notes are on the crystal's structure and ground state.", "Without spin–orbit coupling, the gap in r²SCAN+rVV10 of a halide of Tl or Pb is typically about 10% too narrow.", "With spin–orbit coupling a gap in r²SCAN+rVV10 is usually too narrow, so it needn't be nearer the real one than the gap without."], "structure": {"cell": {"a": 7.077, "c": 6.743}, "sites": [["Rb", "1a", 0, 0, 0], ["Pb", "1d", "1/3", "2/3", 0.5], ["As", "1f", "2/3", "1/3", 0.5], ["Cl", "6l", 0.3894, 0.0402, 0.721]], "relaxed_in": "r²SCAN+rVV10", "starting_structure": "a calculated one from the Alexandria database"}, "values": {"mean_charges_e": {"Rb": 0.88, "Pb": 1.34, "As": 1.38, "Cl": -0.6}, "mean_basin_volumes_Å3": {"Rb": 28.9, "Pb": 24.7, "As": 14.1, "Cl": 34.6}}, "ground_state": {"method": "r²SCAN+rVV10", "program": "our DFT code", "energy_above_hull_meV_per_atom": 103, "magnetic_order": "none"}, "notes_on_the_results": {"notes": ["The basins leave out 6% of the cell, where the density is under 0.001 electrons per bohr³."]}, "run_times": {"this_property": ["Our DFT code, r²SCAN+rVV10 single point with Bader charges (9 atoms, 150 k-points): 44 s on 4 vCPUs (Intel Xeon)."]}}